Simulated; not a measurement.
{"formula": "InAlS3", "space_group": "Cmc2_1", "property": "Pockels effect", "method": {"name": "r²SCAN perturbation theory for χ⁽²⁾, the Raman tensors and the Born charges, and r²SCAN+rVV10 finite displacements for the vibrations at Γ, in a clamped cell at 0 K and at low optical frequency", "program": "The DFT code, with our own scripts for combining those by Veithen, Gonze and Ghosez's formula", "known_error": "In our tests on ten bulk crystals with gaps over 1.5 eV in r²SCAN, a main entry was typically 16% from the measured one and 0.6 to 1.3 times it, but three or four times off against films of AlN and GaN, and other entries were rougher."}, "notes": ["r is in Voigt's notation, with x, y and z along a, b and c. Symmetry gives the entries that aren't listed, and all change sign in the inverted crystal.", "Each largest value is over all polarisations of the light and directions of the field. The field's sense, which isn't given, is the one that makes r positive, and its parts' signs follow that.", "A field E changes the refractive index n by −n³rE/2.", "The remaining notes are on the crystal's structure and ground state.", "The gap in r²SCAN+rVV10 is typically 20 to 30% too narrow, by our tests."], "caution": "The crystal's structure or ground state is in some doubt; see the notes after the results.", "values": {"largest_r_pm_per_V": 2.19, "largest_n3r_pm_per_V": 40.0, "largest_n3r_over_the_permittivity_along_the_field_pm_per_V": 2.99, "of_the_largest_r": {"light_polarised": "along c", "field": "along c", "electrons_part_pm_per_V": 0.8, "ions_part_pm_per_V": 1.39, "clamped_permittivity_along_the_field": 13.4, "vibrations_that_give_most": [{"frequency_cm-1": 261, "part_pm_per_V": 1.54, "kinetic_energy": "55% on Al and 41% on S"}, {"frequency_cm-1": 403, "part_pm_per_V": -0.47, "kinetic_energy": "68% on S and 27% on Al"}, {"frequency_cm-1": 287, "part_pm_per_V": 0.43, "kinetic_energy": "66% on S, 18% on Al and 17% on In"}]}, "r_pm_per_V": {"r33": -2.19, "r23": 0.73, "r51": 0.45, "r13": -0.35, "r42": 0.2}, "electrons_parts_pm_per_V": {"r33": -0.8, "r23": 0.08, "r51": 0.21, "r13": 0.24, "r42": 0.06}, "ions_parts_pm_per_V": {"r33": -1.39, "r23": 0.65, "r51": 0.24, "r13": -0.59, "r42": 0.14}, "refractive_indices_for_light_polarised": {"along a": 2.468, "along b": 2.226, "along c": 2.633}}, "structure": {"cell": {"a": 3.756, "b": 18.111, "c": 6.151}, "sites": [["In", "4a", 0, 0.1163, 0], ["Al", "4a", 0, 0.3294, 0.0484], ["S", "4a", 0, 0.1085, 0.3883], ["S", "4a", 0, 0.2328, 0.7684], ["S", "4a", 0, 0.4346, 0.2968]], "relaxed_in": "r²SCAN+rVV10", "starting_structure": "a calculated one from the Alexandria database"}, "ground_state": {"method": "r²SCAN+rVV10", "program": "dft", "energy_above_hull_meV_per_atom": 77, "magnetic_order": "none"}, "notes_on_the_results": {"notes": ["The electrons' response keeps r²SCAN's own gap, which is about 2.6 eV on its k-mesh, though a mesh can miss the band edges. The cell is clamped, as above its acoustic resonances, so the part that a piezoelectric strain adds is left out.", "The product n³r is largest for about the same light and field as r.", "The ratio of n³r to the clamped permittivity along the field is largest for about the same light and field as r.", "The remaining notes are on the crystal's structure and ground state.", "Another structure of this formula, one from the Materials Project in space group P6_1, lies 73 meV per atom below the crystal."]}, "run_times": {"this_property": ["r²SCAN DFPT Raman tensors and χ⁽²⁾ with their ground state (10 atoms, 48 k-points, 162-point k-mesh for the density and further k-points of its own for the field's response): 60 s on 16 vCPUs (AMD EPYC).", "r²SCAN+rVV10 finite-difference Γ-point phonons with their ground state (10 atoms, 80 k-points): 52 s on 16 vCPUs (Intel Xeon).", "r²SCAN DFPT permittivity and Born charges with their ground state (10 atoms, 80 k-points, further k-points of its own for the field's response): 17 s on 16 vCPUs (AMD EPYC).", "Together these used 34 vCPU-minutes."]}}